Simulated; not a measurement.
{"defect": "a dangling bond on Al, backed by three N", "passivant": "F", "place": "0.7 Å into the Al₀.₂₅Ga₀.₇₅N from interface 1, the metal face, (0001), of Al₀.₂₅Ga₀.₇₅N under Si₃N₄", "stack": "Si₃N₄ on the polar faces of Al₀.₂₅Ga₀.₇₅N", "series": ["one dangling bond's passivants (at H159, a dangling bond on Al, backed by three N) in a stack of Si₃N₄ on the polar faces of Al₀.₂₅Ga₀.₇₅N, by the passivant", "F on the dangling bonds in a stack of Si₃N₄ on the polar faces of Al₀.₂₅Ga₀.₇₅N", "F, at the dangling bond that H159 leaves in a stack of Si₃N₄ on the polar faces of Al₀.₂₅Ga₀.₇₅N, and in stacks of the same bonding, by the channel's share of Al"], "model": "The clean cell has 292 atoms and is 11.5 × 11.5 Å in the plane. It repeats 12 Å of Al₀.₂₅Ga₀.₇₅N and 11 Å of amorphous Si₃N₄, with no vacuum. In the plane the Al₀.₂₅Ga₀.₇₅N has r²SCAN's lattice constant of GaN (a = 3.184 Å). About a quarter of each plane's cations are Al, at random, but its band edges are an ordered alloy's. The film is one small network of about 3.0 g/cm³, which stands in for the glass. 10% of its atoms are H, which its band edges and permittivity leave out. Interface 1 has ten Ga–N and three Al–N bonds to the film. Interface 2 has seven N–Si bonds to the film, with three threefold N atoms left unbonded to it. Both faces' bonding was chosen by counting electrons, to fill every bond and to offset the crystal's polarisation. In r²SCAN the highest filled level, which lies mostly on N in the film, is 0.5 eV over the channel's valence edge. The cell has one twofold N atom, five fourfold N atoms and one fivefold Si atom. The cell has the bonds of a model of Si₃N₄ on the polar faces of GaN. That is one of 48 networks that were annealed by switching bonds under a model of springs, with 21 H atoms on chosen sorts of site. The learned potential PET-MAD relaxed the lowest, and r²SCAN chose among eight for a low energy, a clean gap, a small field in the channel and a usual density. The cell was aged until 47 anneals and pushes with PET-MAD proposed nothing that r²SCAN put 0.01 eV lower. r²SCAN then relaxed its atoms and its period. A real interface has many local structures, and this is only one.", "method": "Plane-wave PAW DFT in our DFT code, with waves that fade out about a cutoff of 510 eV and end at 561, the one k-point (¼, ¼, ¼) and 0.01 eV of Gaussian smearing. The meta-GGA r²SCAN and the screened hybrid HSE06 each relaxed all the atoms, at a fixed lattice. The learned potential PET-MAD, which knows no charge, relaxed 12 starts of the bare defect and 40 with the passivant, and proposed their forms. Rough neutral single points, and then the relaxed states' orbitals, suggested which charges could be stable with the Fermi level between about 0.0 and 5.2 eV on HSE06's scale below. No charge past ±4 was tried, nor past ±2 in a cell that differs from the clean one only by an O atom or an added H. r²SCAN relaxed the likeliest forms, and any that were built by rule, with the charge +1, 0 or −1 when bare and 0 with the passivant. In each charge that the passivated one held, it also relaxed any new form among the lowest two that another learned potential found from those forms and 32 or more distortions. For the passivated defect that search had two rounds, whose starts and forms are counted together, repeats included. The second had more and other distortions, and handed up to twice as many forms to r²SCAN. HSE06 relaxed the lowest of them, and further starts. Each charge's lowest state was then solved again with a free spin and a search for lower electronic states. A charge counts only if it stays at the defect, and its periodic images are removed by this study's own solution of Komsa and Pasquarello's model for layered dielectrics. The single points are only of the charges that HSE06 holds. So small a cell can't show a shallow level. A layer's band edges are calculated apart, in the same functional on a k-mesh, and lined up by the potential at its inner atoms. They are the bulk material's, and lack a thin layer's confinement, though a monolayer's are those of the lone sheet. A crystal's have r²SCAN's shift from spin–orbit coupling, which nothing else has, and a glass's lie in the tails of its bands. No energy has vibrations or temperature.", "known_errors": "Against 10 measured activation energies of H₂'s reaction with dangling bonds and of the H's loss, with zero-point terms, HSE06 was 0.35 eV off on average (16% of their size). That missed our marks, but beat predicting no change between like cases. The others' mean misses were: HISS 0.36 eV (17%), r²SCAN 0.39 eV (18%). At the Si and Ge of a channel, its barriers counted from H₂ in the gas were on average 0.33 eV too low (21%), and its energies to free an H atom 0.48 eV too high (18%). Some of the measured barriers count from H₂ dissolved in the oxide, which could move that first error by 0.1 eV (6%) either way. Those are all in Si, SiGe, SiC or SiO₂, and no other material's, passivant's or step's energy was checked. r²SCAN's anharmonic X–H stretches were on average 2.6% from 12 measured ones, some of them on free surfaces. That failed our check, as it did no better between like cases than predicting no change. Against 10 measured levels of dangling bonds at Si and SiC under SiO₂, HSE06 was 0.58 eV off on average (28% of the gap). That failed our check, as it did no better between like cases than predicting no change. On Si its +1/0 levels were on average 0.31 eV too low (28%), and its 0/−1 levels 0.13 eV too high (12%). On SiC those of a C adatom over a second-layer C, which may not be the measured centre, were 2.01 eV too high (62%). On the hollow site, which was tried afterwards, its +1/0 level was 0.43 eV too low (13%), and its 0/−1 level 0.92 eV too high (28%). Against 46 measured levels of main-group defects in bulk crystals, placed in the middle of such stacks' channels, HSE06 gave a value for 43, and was 0.13 eV off on average (7% of the gap). That missed our marks, but beat predicting no change between like cases. Against 24 measured levels of transition metals placed likewise, HSE06 was 0.18 eV off on average (13% of the gap). That passed our check. Against 9 measured levels in insulators, which are less surely assigned, HSE06 gave a value for 7, and was 0.54 eV off on average (8% of the insulator's calculated gap), mostly too low. That missed our marks, but beat predicting no change between like cases. Against 36 measured valence offsets at insulators, HSE06 was 0.73 eV off on average (36% of their size), mostly too low. That missed our marks, but beat predicting no change between like cases. HSE06's isotropic hyperfine couplings were a median of 22% from 9 measured ones. That missed our marks, but beat predicting no change between like cases. This stack's HSE06 barrier for holes from Al₀.₂₅Ga₀.₇₅N into amorphous Si₃N₄, at its (0001) face, is 0.83 eV (19% of the latter layer's calculated gap) under one laboratory's measurement. This stack's HSE06 barrier for electrons from Al₀.₂₅Ga₀.₇₅N into amorphous Si₃N₄, at its (0001) face, is 0.70 eV (94%) over one laboratory's measurement. At the nitride's K centre (a dangling bond on Si with three N behind it), HSE06 had the neutral's spin on that Si, as measured, at 6 of 6 sites, and the measured negative U at 2 of 6 sites (with no value at 1). The mean of its two levels was 1.22 eV too low (27% of the gap). This is no independent check. A 4×4 k-mesh moved r²SCAN's formation energies of seven defects by up to 0.03 eV (about 1%) in a stack on Si that is 12 Å wide, and a Si vacancy's by 0.18 eV (about 5%) in one of 11 Å. The search for forms had one round unless the method says two, and it can miss a lower one, above all in a glass. After one round, a harder search put some charge over 0.1 eV lower in r²SCAN in 18 of 70 random defects, by 0.55 eV on average (19% of those formation energies) and up to 1.3. After two, a third round did so in 8 of 50 others, by 0.47 eV on average (23% of those formation energies) and up to 1.0. A state with fewer than two unpaired electrons had our DFT code's light search for lower electronic states, and its standard one lowered none of 180 such states. In 139 defects, VASP's r²SCAN levels on the same structures differed by 0.02 eV on average (0.8% of the first layer's HSE06 gap). In 73 cases drawn at random, a wider search from another seed found a passivated form over 0.1 eV lower in r²SCAN for 21, by up to 3.44 eV (74% of its binding energy). In 69 cases, VASP's r²SCAN binding energy on the same structures differed by 0.03 eV on average (0.5%).", "notes": ["The stack was built round an H atom at this site, so a larger passivant may have less room than one that was there as the insulator grew.", "In each charge the search preferred forms in which the passivant stays as a cap on that atom. One with other bonds can be lower.", "The lone interstitial: In HSE06's charge −1 it brings the new bonds Al50–F293, Al51–F293 and Al56–F293. Charge +3 and +2 is lower in part of the gap, with holes in a new bond between two of the stack's anions beside the F.", "In HSE06 the valence band of amorphous Si₃N₄ reaches into the gap of Al₀.₂₅Ga₀.₇₅N, to 0.74 eV, so a level or a Fermi level under that lies in that band.", "Bare: At a level outside the gap of Al₀.₂₅Ga₀.₇₅N, one of the two charges would in time give its carrier to those bands. It stays at the defect here, since this thin cell's gap is wider or its own atoms hold it.", "With the passivant: No other charge was run, as no form had an orbital at the defect that could take one in that range. This cell can't show a shallow level."], "conventions": "Edges, levels and orbitals count from each functional's own valence edge of Al₀.₂₅Ga₀.₇₅N, where that layer comes nearest to the bare defect, though a lone interstitial inside that layer counts from the edge at its own place. A built-in field makes that edge vary with depth, which moves any energy that changes the charge. A binding energy is what it takes to remove the passivant, and a reaction energy is negative where passivation gives energy off. An energy at an edge or at mid-gap has the Fermi level there in Al₀.₂₅Ga₀.₇₅N, and each defect in its lowest held charge. Atoms keep their numbers in the clean stack, added ones follow those, and z runs across the layers. Each near atom is at its periodic image nearest the defect, so a bond may cross the cell's edge. An IAO charge is an atom's charge in our DFT code's intrinsic atomic orbitals.", "band_edges_eV": {"HSE06": {"Al₀.₂₅Ga₀.₇₅N": {"valence": 0.0, "conduction": 3.72}, "amorphous Si₃N₄": {"valence": 0.74, "conduction": 5.18}}, "HISS": {"Al₀.₂₅Ga₀.₇₅N": {"valence": 0.0, "conduction": 4.6}, "amorphous Si₃N₄": {"valence": 0.67, "conduction": 5.94}}, "TASK": {"Al₀.₂₅Ga₀.₇₅N": {"valence": 0.0, "conduction": 3.68}, "amorphous Si₃N₄": {"valence": 0.83, "conduction": 5.34}}, "r²SCAN": {"Al₀.₂₅Ga₀.₇₅N": {"valence": 0.0, "conduction": 2.9}, "amorphous Si₃N₄": {"valence": 0.8, "conduction": 4.35}}, "G₀W₀ from HSE06, in the bulk crystal, on HSE06's scale, with no like correction to the defect's levels": {"known_error": "G₀W₀'s edges aren't shown to be better than the hybrids'. It has no vertex terms or vibrations, its gap of Si is 1.41 eV, or 26% over the 1.12 measured at room temperature, and a start from r²SCAN made seven crystals' gaps 6 to 15% narrower.", "Al₀.₂₅Ga₀.₇₅N": {"valence": -0.83, "conduction": 3.66}}}, "binding_energy_eV": {"against a free F atom": {"with both in charge 0": {"HSE06": 6.73, "HISS": 6.98, "r²SCAN": 6.95}, "at the valence edge": {"HSE06": 3.53, "HISS": 3.29, "r²SCAN": 4.43}, "at mid-gap": {"HSE06": 5.39, "HISS": 5.59, "r²SCAN": 5.88}, "at the conduction edge": {"HSE06": 6.73, "HISS": 6.98, "r²SCAN": 6.95}}, "against interstitial F, as found at one place 6.0 Å into the Al₀.₂₅Ga₀.₇₅N": {"at the valence edge, with that as the fluoride ion": {"HSE06": 4.27, "r²SCAN": 4.3}, "at mid-gap, with that as the fluoride ion": {"HSE06": 4.27, "r²SCAN": 4.3}, "at the conduction edge, with that as the fluoride ion": {"HSE06": 3.74, "r²SCAN": 3.92}, "at the valence edge, with that in its lowest charge, which in HSE06 is +3": {"HSE06": -0.25, "r²SCAN": 2.04}}}, "reaction_energy_at_mid-gap_eV": {"exchanging atoms with F₂ molecules": {"HSE06": -4.62, "HISS": -4.94, "r²SCAN": -5.02}, "from HF, giving off 1/2 H₂": {"HSE06": -1.71, "HISS": -1.9, "r²SCAN": -2.2}}, "effect on the gap of Al₀.₂₅Ga₀.₇₅N": {"bare, it has a deep level in the gap; with the passivant, it is neutral across the gap": ["HSE06", "HISS", "r²SCAN"]}, "lowest_held_charges_as_the_Fermi_level_rises_through_that_gap": {"bare": {"HSE06": ["+1", "0"], "HISS": ["+1", "0"], "TASK": ["+1", "0"], "r²SCAN": ["+1", "0"]}, "passivated": {"HSE06": ["0"], "HISS": ["0"], "r²SCAN": ["0"]}}, "charge_transition_levels_eV": {"bare": {"+1/0": {"HSE06": 3.2, "HISS": 3.7, "TASK": 2.88, "r²SCAN": 2.52}, "0/−1": {"HSE06": 4.01, "HISS": 4.69, "TASK": 3.98, "r²SCAN": 3.41}}, "passivated": "No deep level was found."}, "agreement_of_the_functionals": {"spread_of_the_binding_energy_at_mid-gap": "0.49 eV, or 9% of HSE06's binding energy", "all_give_the_reaction_with_the_elements_one_sign": true, "all_give_one_effect_on_the_gap": true}, "bare_at_mid-gap_in_HSE06": [{"charge": "+1", "net_spin_moment_mu_B": 0, "atoms": [{"atom": "Al136", "bonds_angstrom": {"N129": 1.841, "N121": 1.843, "N122": 1.844}, "bond_angles_degrees": [118.4, 120.6, 121.0], "iao_charge": 1.14, "iao_charge_in_the_clean_stack": 0.92}], "largest_move_of_a_host_atom_angstrom": {"within 5 Å": 0.51, "beyond": 0.07}, "included_correction_for_periodic_images_eV": 0.11}], "passivated_in_HSE06": [{"charge": "0", "net_spin_moment_mu_B": 0, "atoms": [{"atom": "F293", "bonds_angstrom": {"Al136": 1.694}, "iao_charge": -0.57}, {"atom": "Al136", "bonds_angstrom": {"F293": 1.694, "N129": 1.89, "N121": 1.894, "N122": 1.903}, "bond_angles_degrees": [97.6, 102.0, 111.7, 112.9, 114.4, 117.0], "iao_charge": 1.19, "iao_charge_in_the_clean_stack": 0.92}], "new_bonds_angstrom": {"Al136–F293": 1.69}, "largest_move_of_a_host_atom_angstrom": {"within 5 Å": 0.1, "beyond": 0.02}, "included_correction_for_periodic_images_eV": 0.0, "near_atoms_angstrom": {"F293": [-0.09, -0.15, 0.83], "Al136": [0.09, 0.15, -0.83], "N129": [-1.68, -0.25, -1.35], "N121": [1.43, -1.09, -1.31], "H186": [0.2, 1.09, 1.97], "N122": [0.56, 1.95, -1.25], "Ga150": [-2.16, -1.98, -0.62], "N185": [0.3, 1.85, 2.65], "N266": [-2.79, 1.41, 1.0], "N291": [1.29, -0.73, 3.03], "N155": [-2.71, -1.53, 1.43], "H156": [-1.97, -2.02, 1.98], "Si231": [-2.88, 0.19, 2.19], "Ga114": [-1.66, -0.31, -3.29], "Al106": [1.47, -1.09, -3.23], "N280": [-1.63, 0.3, 3.4], "Si194": [-0.34, -0.72, 3.77], "Ga107": [0.59, 1.98, -3.26], "N91": [0.16, 0.16, -3.85]}}], "higher_forms_with_the_passivant": {"charge 0": {"r²SCAN": [{"eV_higher": 0.67, "net_spin_moment_mu_B": 0, "new_bonds_angstrom": {"Al136–F293": 1.71, "H186–N291": 1.02}, "broken_bonds_angstrom": {"N185–H186": 2.2}}, {"eV_higher": 0.76, "net_spin_moment_mu_B": 0, "new_bonds_angstrom": {"Al136–F293": 1.86, "N185–Si194": 2.05, "Si194–F293": 1.81}, "broken_bonds_angstrom": {"Si194–N277": 3.16}}]}}, "run_times": ["r²SCAN relaxation in our DFT code, 28 runs (291 to 293 atoms): 58 to 976 s each on 16 vCPUs (AMD EPYC, AMD EPYC 9755, Intel Xeon, Intel Xeon 6975P-C).", "search of the defect's forms with the learned potential PET-MAD, 5 runs (291 to 293 atoms): 348 to 490 s each on 16 vCPUs (AMD EPYC).", "r²SCAN single point with a search for lower states in our DFT code, 8 runs (291 to 293 atoms): 137 to 522 s each on 16 vCPUs (AMD EPYC, Intel Xeon 6975P-C).", "r²SCAN rough single points on the proposed forms in our DFT code, 7 runs (291 to 293 atoms): 83 to 377 s each on 16 vCPUs (AMD EPYC, Intel Xeon, Intel Xeon 6975P-C).", "HSE06 relaxation in our DFT code, 8 runs (292 to 293 atoms): 284 to 1,386 s each on 16 vCPUs (AMD EPYC, Intel Xeon, Intel Xeon 6975P-C).", "HSE06 single point with a search for lower states in our DFT code, 4 runs (291 to 292 atoms): 34 to 43 s each on one H200.", "HSE06 relaxation in our DFT code, 3 runs (291 atoms): 16 to 29 s each on one H200.", "HISS single point with a search for lower states in our DFT code, 4 runs (291 to 292 atoms): 50 to 84 s each on one H200.", "TASK single point with a search for lower states in our DFT code, 4 runs (291 to 292 atoms): 134 to 381 s each on 16 vCPUs (AMD EPYC).", "relaxations with a learned potential, and not DFT, 8 runs (292 to 293 atoms): 6 to 15 s each on one shared H100.", "HSE06 single point with a search for lower states in our DFT code, 6 runs (292 to 293 atoms): 852 to 3,344 s each on 32 vCPUs (AMD EPYC, Intel Xeon).", "HISS single point with a search for lower states in our DFT code (292 atoms): 727 s on 32 vCPUs (AMD EPYC).", "HSE06 relaxation in our DFT code, 3 runs (293 atoms): 453 to 907 s each on 32 vCPUs (AMD EPYC, Intel Xeon).", "r²SCAN relaxation in our DFT code (292 atoms): 13 s on one H100."]}